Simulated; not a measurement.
{"formula": "Sn5Te6", "space_group": "C2/m", "property": "orbital make-up of the electronic states", "method": {"name": "r²SCAN+rVV10, with Löwdin's projections of the states", "program": "our DFT code", "known_error": "In our tests on 61 crystals, our DFT code and VASP agreed within 0.05 eV on a centre and 1 point on a share nine times in ten, but another choice of orbitals often changes a share by 10 to 60% of itself, and typically moves a centre by 0.1 eV, or by 0.3 for an early metal's d and 0.7 for a metal's p."}, "notes": ["Our DFT code projects the states on free atoms' orbitals, made orthogonal by Löwdin's method, and our own script averages over energy, so counts and shares are approximate.", "A shell's centre is the mean energy of the middle 80% of its filled states, over all its element's atoms, and its marks are the means around their 10% and 90% points. Its count includes its share of the bonds, so a formally empty shell has one too.", "Energies are from the Fermi level, and states are counted down to −17 eV. A shell may have gaps between its marks, so its centre is a mean and needn't be a level. Weight in a distant band can pull a mark far out, and the centre too.", "Densities of states are of both spins, and are converged to about 5%, except beside narrow peaks and in dips. Those at the Fermi level are averaged over about 0.1 eV, so beside a steep edge they take in its tail.", "The rest of the states lies in shells that aren't named, such as most elements' outer s, or in no orbital, as between the atoms.", "These states are calculated without spin–orbit coupling, which would split Sn 5p and Te 5p."], "structure": {"cell": {"a": 7.529, "b": 13.087, "c": 7.614, "beta": 109.47}, "sites": [["Sn", "2a", 0, 0, 0], ["Sn", "4g", 0, 0.3253, 0], ["Sn", "4h", 0, 0.1609, 0.5], ["Te", "4i", 0.2528, 0, 0.7511], ["Te", "8j", 0.2454, 0.3352, 0.7455]], "relaxed_in": "r²SCAN+rVV10", "starting_structure": "a calculated one from the Alexandria database"}, "values": {"filled_shells": {"Sn 5s": {"electrons_per_atom": 1.8, "centre_eV": -6.37, "lower_mark_eV": -9.9, "upper_mark_eV": -1.0}, "Sn 5p": {"electrons_per_atom": 2.1, "centre_eV": null, "lower_mark_eV": null, "upper_mark_eV": -1.2}, "Te 5s": {"electrons_per_atom": 1.8, "centre_eV": -11.22, "lower_mark_eV": -12.2, "upper_mark_eV": -7.0}, "Te 5p": {"electrons_per_atom": 4.3, "centre_eV": -2.71, "lower_mark_eV": -6.2, "upper_mark_eV": -0.8}}, "states_at_the_fermi_level_per_eV_per_atom": 0.45, "mean_states_per_eV_per_atom_in_ranges_from_the_fermi_level": {"−1.5 to 0 eV": 0.54, "−0.3 to 0 eV": 0.55, "0 to 0.3 eV": 0.47, "0 to 1.5 eV": 0.2}, "shares_at_the_fermi_level_percent": {"Te 5p": 60, "Sn 5s": 23, "Sn 5p": 12, "Te 5s": 2, "the rest": 3}, "states_at_the_fermi_level_per_eV_per_atom_of_its_element": {"Sn 5s": 0.23, "Sn 5p": 0.12, "Te 5s": 0.014, "Te 5p": 0.5}}, "ground_state": {"method": "r²SCAN+rVV10", "program": "our DFT code", "energy_above_hull_meV_per_atom": 14, "magnetic_order": "none"}, "notes_on_the_results": {"notes": ["Part of Sn 5p lies far down, among the s bands, which pull its lower mark down to −11.2 eV, and can pull its centre too, which comes out at −3.98 eV, so neither is given as a value.", "Within 1.5 eV of the Fermi level the density of states, per eV and atom and averaged over about 0.1 eV, is highest (0.86) at −1.40 eV. Unaveraged, it is under 0.002, as in a gap or a very light band, from about +0.67 to +1.02 eV."]}, "run_times": {"this_property": ["Our DFT code, r²SCAN+rVV10 single point with density of states (11 atoms, 180 k-points, 1,089-point k-mesh for the density of states): 56 s on 16 vCPUs (AMD EPYC)."]}}